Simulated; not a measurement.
{"formula": "Mg2P2Se6", "space_group": "R-3", "property": "point defect", "of": {"defect": "F on Se's site"}, "method": {"name": "HSE06 supercell at one k-point, with the atoms held where r²SCAN+rVV10 left them after a search in PBEsol, and corrected for its size", "program": "VASP 6.6.1, with our DFT code for the band gap and the permittivities, and pydefect 0.10.1 for the correction", "known_error": "Twenty donors' levels were 0.13 eV from measured ones on average, but the eight deeper than 0.1 eV were 0.3 off and the worst 1.2."}, "notes": ["Charges from +1 to −1 were calculated, in a supercell of 50 atoms whose images lie 10.0 Å apart. There, at one mean-value k-point, away from Γ, VASP relaxed eight defect structures with PBEsol, and then, with r²SCAN+rVV10, the best at each charge that the defect held. A relaxation stops, often at its first step in the second functional, once it is predicted to gain under 4 meV more in the first or 8 meV in the second, and that gain is counted. One that runs out of steps may have up to 50 meV left. The size correction (after Kumagai and Oba) uses a static permittivity of 5.0 to 10.5 by axis.", "Only the nearest neighbours are listed, so longer bonds may be left out.", "The remaining notes are on the crystal's structure and ground state.", "The gap in r²SCAN+rVV10 is typically 20 to 30% too narrow, by our tests."], "caution": "Some of these results are doubtful; see the notes after them.", "values": {"host_band_gap_eV": 3.01, "stable_charges": [1, 0, -1], "transition_levels": [{"charges": "+1/0", "above_valence_band_eV": 0.83, "below_conduction_band_eV": 2.17}, {"charges": "0/-1", "above_valence_band_eV": 0.83, "below_conduction_band_eV": 2.17}]}, "structure": {"cell": {"a": 6.394, "c": 20.234}, "sites": [["Mg", "6c", 0, 0, 0.1678], ["P", "6c", 0, 0, 0.4451], ["Se", "18f", 0.0016, 0.3384, 0.2514]], "relaxed_in": "r²SCAN+rVV10", "starting_structure": "a measured one from the Crystallography Open Database"}, "ground_state": {"method": "r²SCAN+rVV10", "program": "our DFT code", "energy_above_hull_meV_per_atom": 0, "magnetic_order": "none"}, "notes_on_the_results": {"notes": ["VASP then ran HSE06 on three of the defect's structures and on the perfect cell, with the atoms held. Those are the states that were stable in r²SCAN or might become so, and the hybrid hasn't tested any other charge. The valence-band top is the perfect cell's highest level, moved by r²SCAN's step from its k-point to the true top, and the gap of 3.0 eV is HSE06's by our DFT code.", "As the Fermi level rises through the gap, the defect's charge goes from +1 to 0, then −1. (+1/0) lies 0.83 eV above the valence-band top and 2.17 eV below the conduction-band bottom. (0/−1) lies 0.83 eV above the valence-band top and 2.17 eV below the conduction-band bottom.", "Counting from the valence-band top, the study from r²SCAN+rVV10's energies, in the same gap, has (+1/0) at 0.55 eV; (0/−1) at 0.90 eV.", "At a charge of +1, it has 1 P at 1.63 Å, where Se had 1 P at 2.19 Å, and lies 0.7 Å off the site. At a charge of 0, with one unpaired electron and 73% of the atoms' spin on one P and two Se, it has 2 Mg at 1.93 Å, where Se had 1 P at 2.19 Å (of which 1 P is now 2.87 Å away), and lies 1.0 Å off the site. At a charge of −1, it has 2 Mg at 1.91 Å, where Se had 1 P at 2.19 Å (of which 1 P is now 2.84 Å away), and lies 1.1 Å off the site.", "The charge 0 is stable by only 0.01 eV, which is within this method's error, so it may not be stable at all. HSE06 often makes so wide a gap too narrow, by a few tenths of an eV or, in the widest, by over 2 eV, so levels may lie further from one edge or both than is given, and one just inside the true gap may be missed."]}, "run_times": {"this_property": ["Our DFT code, r²SCAN single point, 2 runs (10 atoms): 6 s (50 k-points) and 24 s (196 k-points) on 4 vCPUs (Intel Xeon).", "Our DFT code, r²SCAN single point with band energies, 4 runs (10 atoms): from 7 s (50 k-points, bands at 45 k-points) to 22 s (50 k-points, bands at 65 k-points) on 4 vCPUs, summing to 48 s.", "Our DFT code, HSE06 single point with band energies (10 atoms, 50 k-points, bands at 4 k-points): 74 s on 16 vCPUs (AMD EPYC).", "Our DFT code, r²SCAN DFPT Γ-point phonons, permittivity and Born charges with their ground state (10 atoms, 81 k-points, further k-points of its own for the field's response): 52 s on 16 vCPUs (AMD EPYC).", "pydefect, finite-size charge corrections, 9 runs: 2 s each on 4 vCPUs, summing to 18 s.", "Its runs, timed or not, include those on the perfect crystal, and the semilocal search for the defect's structures."]}}